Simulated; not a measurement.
{"formula": "Ca7NbSi4O17F", "space_group": "Pc", "property": "surface energy and band edges", "of": {"face": "(2 0 -1)", "terminations": ["half a plane of O, with Si2O2 at 0.13 Å beneath it as cut", "half a plane of O, with O at 0.89 Å beneath it as cut"]}, "method": {"name": "r²SCAN on a slab", "program": "dft"}, "notes": ["The cut leaves half of one plane on each side, and a face that ends in a whole plane can have very different values.", "The cut breaks 13.2 Ca–O (2.25 to 2.79 Å), 1.9 Si–O (1.65 to 1.66 Å), 1.4 Nb–O (1.88 to 2.13 Å) and 0.9 Ca–F (2.38 Å) bonds per nm², for the two new faces together.", "The slab's two sides differ, so its energy and stress are their means, and any pair of numbers is in the order of the terminations.", "The slab is bare and stoichiometric. A learned potential (PET-OMat) chose its cut.", "The remaining notes are on the crystal's structure and ground state.", "In a wide-gap oxide of Ti, V, Nb, Ta, Mo or W, the gap in r²SCAN is typically 0 to 15% below the measured edge of absorption, by our tests."], "caution": "Some of these results are doubtful; see the notes after them.", "values": {"mean_surface_energy_J_per_m2": null, "ionisation_energy_eV": null, "electron_affinity_eV": null}, "structure": {"cell": {"a": 7.382, "b": 10.436, "c": 10.824, "beta": 109.7}, "sites": [["Ca", "2a", 0, 0.1197, 0], ["Ca", "2a", 0.1358, 0.3345, 0.7345], ["Ca", "2a", 0.2054, 0.1479, 0.3773], ["Ca", "2a", 0.3299, 0.3643, 0.152], ["Ca", "2a", 0.5132, 0.1294, 0.9783], ["Ca", "2a", 0.647, 0.3466, 0.7478], ["Ca", "2a", 0.7135, 0.1677, 0.3908], ["Nb", "2a", 0.8258, 0.3603, 0.1271], ["Si", "2a", 0.0321, 0.4321, 0.4495], ["Si", "2a", 0.3347, 0.0535, 0.6924], ["Si", "2a", 0.4492, 0.4458, 0.4323], ["Si", "2a", 0.8959, 0.0581, 0.7018], ["O", "2a", 0.0158, 0.2805, 0.4687], ["O", "2a", 0.0565, 0.2629, 0.1862], ["O", "2a", 0.1131, 0.0306, 0.6942], ["O", "2a", 0.2602, 0.4733, 0.4776], ["O", "2a", 0.3155, 0.002, 0.5481], ["O", "2a", 0.3912, 0.2021, 0.727], ["O", "2a", 0.4181, 0.4694, 0.8011], ["O", "2a", 0.4561, 0.0348, 0.3138], ["O", "2a", 0.4541, 0.2974, 0.3941], ["O", "2a", 0.6244, 0.4877, 0.5627], ["O", "2a", 0.6418, 0.271, 0.1788], ["O", "2a", 0.7518, 0.2797, 0.9635], ["O", "2a", 0.7622, 0.0058, 0.5608], ["O", "2a", 0.8745, 0.2091, 0.7253], ["O", "2a", 0.9067, 0.4871, 0.3052], ["O", "2a", 0.9031, 0.0236, 0.3302], ["O", "2a", 1.0053, 0.4953, 0.0756], ["F", "2a", 0.233, 0.2528, 0.9564]], "relaxed_in": "r²SCAN", "starting_structure": "a measured one from the Crystallography Open Database", "slab": {"atoms": 300, "thickness_A": 18.5, "surface_cell": {"a": 10.44, "b": 20.38, "gamma": 90.0}}}, "ground_state": {"method": "r²SCAN", "program": "dft", "energy_above_hull_meV_per_atom": 0, "magnetic_order": "none"}, "notes_on_the_results": {"notes": ["As cut, the slab has an electric field inside, from a polar cut or from charge that passes between its sides, and it wasn't relaxed. Another termination of this face needn't have one. Such a field tilts a slab's levels, and makes its energy depend on its thickness. So its figures are unreliable, and none is given as a value."], "on_the_method": {"known_error": "None applies, since it gives no value."}}, "run_times": {"this_property": ["The learned potential PET-OMat, first guess at the structure, which DFT may not use (60 atoms): 22 s on 4 vCPUs (Intel Xeon).", "The learned potential PET-OMat, screening and relaxations of candidate slabs, 6 runs: from 10 s (at most 128 atoms) to 24 min (at most 200 atoms, 6 faces) on 16 vCPUs, summing to 65 min.", "r²SCAN single point, 23 runs: from 18 s (60 atoms, 14 k-points) to 18 min (180 atoms, 32 k-points, cell with vacuum) on 16 vCPUs (AMD EPYC), summing to 79 min.", "r²SCAN single point, 2 runs (300 atoms, 18 k-points, cell with vacuum): 14 to 16 min each on 32 vCPUs.", "r²SCAN relaxation in a fixed cell, 4 runs (cell with vacuum): from 44 s (60 atoms, 6 k-points, 9 steps) to 2.5 min (180 atoms, 4 k-points, 6 steps) on 16 vCPUs (AMD EPYC), summing to 6.5 min.", "r²SCAN single point with band energies, 3 runs: from 16 s (60 atoms, 12 k-points, bands at 1 k-point) to 6.2 min (180 atoms, 4 k-points, bands at 14 k-points, cell with vacuum) on 16 vCPUs (AMD EPYC), summing to 9.4 min.", "r²SCAN single point with band energies (60 atoms, 6 k-points, bands at 1 k-point): 34 s on 4 vCPUs (AMD EPYC).", "HSE06 single point with band energies (60 atoms, 6 k-points, bands at 3 k-points): 79 s on 16 vCPUs (AMD EPYC).", "HSE06 single point, 2 runs (cell with vacuum): 91 s (60 atoms, 4 k-points) and 2.6 min (120 atoms, 2 k-points) on 16 vCPUs (AMD EPYC).", "Together these used 60 vCPU-hours.", "These runs were for 7 cuts of its faces together."]}}